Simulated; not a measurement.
{"material": "amorphous SiO₂/largely crystalline HfO₂ with an oxide layer of 50% B and 50% Ce", "family": "dipole layers between amorphous silica and largely crystalline hafnia", "design": {"dopant": "B", "codopant": "Ce", "share": 50}, "added_cations_1e14_per_cm2": {"B": 3.63, "Ce": 3.63}, "method": "Learned potentials made this structure. NEP89 quenched the two films, and PET-MAD relaxed them, and then, with every mass set to 25 u, melted the middle of the stack at 5000 K, held it at 3200 K for 4.5 ps, cooled it to 1400 K in 9 ps and then to 100 K, and relaxed it. r²SCAN at 500 eV (PAW, Γ point, dipole correction) then relaxed it for up to 12 steps, towards 0.12 eV/Å. Atoms tagged 0 stayed where the potentials put them, and those tagged 2 moved as one body. The undoped stacks' and crystalline oxides' values were calculated beforehand in the DFT code, with the same PAW files. A threshold shift is the vacuum step of a blank, which is the same stack with a layer of HfO₂, less this stack's.", "check_against_measurements": "This method missed its check: for six elements, differences between mean shifts were 0.32 V off, where 0.25 was allowed and predicting no change gives 0.44. That supports a large change's direction, and not its size. The other quantities are unchecked. No measured shift was compared for B. No measured shift was compared for Ce.", "limits": "There is no silicon channel, gate metal or fixed charge, and the layer was put at the interface by hand. The potentials have no explicit long-range electrostatics. PET-MAD's energies favour large dipoles more than r²SCAN's do, so it probably exaggerates differences between layers. The slab's free faces can set its gap. The melt's height is fixed by an assumed volume for each oxide, which the added thickness mostly repeats.", "note": "This is one small glass. Its step scatters from glass to glass by 0.6 to 1.2 V, depending on the layer, so only the mean of many is a prediction. A state's shares are as the DFT code divides it among the atoms, and another division would give other shares.", "zero_of_the_shifts": "The blank only adds HfO₂ to HfO₂, which should shift nothing, yet its vacuum step lies 0.26 ± 0.05 V from that of the stack with no layer, for an unknown cause. So the zero of these shifts is unsure by about that much, and those from the blank were mostly more negative than the measured ones.", "threshold_shift_of_all_cells_V": {"mean": -0.518, "standard_error": 0.064, "cells": 124, "mean_from_the_stack_with_no_layer": -0.257}, "r2SCAN": {"vacuum_step_hafnia_less_silica_eV": -1.446, "slab_gap_eV": 1.685, "highest_filled_state_shares": {"O": 0.95, "Si": 0.0, "Hf": 0.05, "B": 0.0, "Ce": 0.0}, "lowest_empty_state_shares": {"O": 0.04, "Si": 0.0, "Hf": 0.0, "B": 0.0, "Ce": 0.96}, "threshold_shift_V": -0.172, "largest_force_left_eV_per_angstrom": 0.093, "dopants": {"B": {"effective_coordination_number": 2.47, "oxygen_bond_angstrom": 1.314, "share_of_its_oxygens_on_Si": 0.3, "share_of_its_oxygens_on_Hf": 0.3}, "Ce": {"effective_coordination_number": 4.73, "oxygen_bond_angstrom": 2.215, "share_of_its_oxygens_on_Si": 0.44, "share_of_its_oxygens_on_Hf": 0.33}}, "Si_O_Si_bridges": 42, "oxygens_on_one_Si": 12, "O_O_bonds": 0}, "structure_from_the_learned_potentials": {"cell_angstrom": [10.5, 10.5, 29.0], "elements": "O O O O Si O Si O O O O O Si O O Si Si Si O Si Si O O O Si O Si O O Si O O O Si O O O O O Si Si O O Si O O O O O Si Si O O O O O O Si Si O Si O O O Si Si O O Si O O Si O O Hf Hf O O O O O O O O O Hf Hf O Hf O Hf Hf Hf Hf O O Hf O Hf O O O O O O O O Hf Hf O Hf Hf Hf O O O Hf O O O O O O Hf O Hf O O O O O O Hf Hf O O O Hf O O O O Hf Hf O O B B O O O Ce O O O Ce O O Ce O B Ce O O O B", "tags": "1011000011011110101110010000111011011111000100010111010000001110010100101121121211222112121112222122121112122222112222212112111112122121111222121111111111111111111111", "positions_angstrom": [[2.446, 7.708, 10.284], [8.443, 6.073, 7.84], [4.222, 7.841, 13.312], [8.841, 5.588, 16.14], [9.724, 2.888, 8.322], [2.887, 0.908, 8.026], [4.263, 3.494, 6.994], [10.034, 6.24, 5.83], [0.539, 9.446, 10.157], [2.88, 10.258, 10.699], [4.219, 4.968, 6.327], [10.266, 6.732, 9.99], [3.623, 0.131, 9.26], [7.721, 10.477, 18.089], [1.766, 10.43, 15.238], [7.697, 0.242, 5.851], [2.164, 2.3, 12.229], [8.454, 5.959, 6.207], [5.686, 3.591, 10.58], [4.435, 2.767, 10.045], [3.151, 0.727, 14.82], [3.634, 6.554, 8.189], [2.22, 6.694, 6.024], [0.924, 1.561, 11.449], [1.938, 1.7, 6.94], [7.77, 4.581, 5.617], [6.352, 8.117, 6.111], [4.83, 7.526, 5.967], [8.322, 5.687, 10.696], [5.351, 7.447, 12.169], [9.456, 3.142, 12.074], [3.028, 2.708, 6.238], [8.906, 8.724, 8.877], [9.209, 5.725, 9.221], [8.655, 2.882, 7.134], [9.391, 1.987, 9.632], [8.711, 1.473, 16.064], [9.55, 7.904, 12.283], [4.767, 1.156, 9.816], [9.831, 1.773, 11.192], [7.491, 9.409, 8.494], [9.236, 10.458, 5.408], [0.541, 7.594, 7.925], [1.845, 9.038, 10.989], [6.641, 9.567, 5.379], [3.904, 3.24, 8.586], [10.012, 4.357, 8.956], [6.839, 9.898, 9.881], [6.643, 8.289, 7.694], [3.818, 7.676, 9.4], [9.588, 6.501, 11.461], [9.872, 4.159, 14.513], [7.672, 0.173, 7.485], [1.347, 8.769, 12.504], [0.144, 10.117, 7.692], [0.609, 8.67, 5.524], [5.844, 3.1, 6.823], [0.024, 8.908, 8.773], [0.727, 7.261, 6.325], [7.322, 1.73, 5.299], [10.451, 4.071, 13.009], [3.214, 2.828, 11.127], [4.932, 7.535, 10.577], [1.306, 0.767, 5.768], [0.179, 10.134, 6.062], [4.507, 8.598, 14.759], [0.671, 2.4, 7.74], [0.007, 5.543, 12.348], [3.73, 6.478, 6.591], [7.495, 7.1, 5.565], [4.027, 9.153, 8.691], [7.357, 3.101, 6.206], [7.508, 5.157, 19.769], [2.259, 1.644, 19.437], [7.369, 7.009, 23.273], [1.152, 3.464, 19.463], [8.113, 5.656, 13.906], [8.517, 1.76, 23.701], [5.059, 3.506, 18.053], [8.843, 3.511, 21.888], [10.21, 1.732, 19.992], [10.37, 8.749, 20.051], [3.267, 5.256, 23.698], [0.869, 3.507, 21.695], [0.83, 8.759, 23.653], [0.997, 0.078, 19.583], [8.88, 1.741, 18.226], [8.518, 8.758, 23.701], [6.375, 3.454, 19.574], [6.118, 3.512, 21.688], [4.041, 8.605, 18.046], [3.813, 1.924, 18.062], [1.071, 6.886, 19.566], [7.37, 3.51, 23.274], [3.273, 8.763, 23.697], [6.077, 8.761, 23.642], [4.709, 8.762, 22.168], [7.443, 8.776, 19.901], [9.961, 8.76, 22.179], [3.272, 1.76, 23.697], [5.257, 4.053, 14.414], [3.588, 3.51, 21.88], [10.293, 0.003, 17.982], [6.612, 2.003, 12.651], [2.238, 9.534, 18.402], [3.593, 7.01, 21.888], [0.047, 8.071, 14.375], [4.708, 1.762, 22.167], [7.372, 0.008, 23.274], [0.828, 1.761, 23.656], [9.96, 1.761, 22.18], [2.122, 3.508, 23.278], [6.283, 0.026, 19.558], [5.988, 8.169, 15.3], [8.842, 7.013, 21.882], [6.072, 5.261, 23.645], [2.122, 7.01, 23.278], [6.119, 7.008, 21.686], [0.871, 7.013, 21.694], [2.224, 5.185, 19.854], [3.592, 0.012, 21.881], [2.69, 7.045, 18.344], [3.95, 5.254, 16.199], [2.127, 0.009, 23.279], [5.216, 6.917, 18.052], [6.471, 6.947, 19.608], [3.528, 1.631, 16.098], [4.881, 0.02, 18.02], [4.962, 1.761, 19.999], [0.825, 5.264, 23.646], [4.971, 5.237, 20.041], [8.515, 5.262, 23.697], [4.706, 5.259, 22.17], [3.759, 5.256, 18.356], [6.076, 1.763, 23.641], [4.882, 8.745, 19.99], [10.203, 5.365, 19.844], [8.87, 5.09, 18.154], [0.107, 7.433, 17.866], [8.845, 0.01, 21.888], [0.871, 0.009, 21.698], [6.12, 0.009, 21.688], [8.889, 8.8, 18.411], [9.956, 5.263, 22.173], [5.731, 5.903, 12.373], [1.459, 3.543, 13.002], [8.294, 0.644, 15.217], [0.197, 8.263, 13.061], [7.725, 3.442, 17.937], [7.886, 10.344, 14.311], [6.62, 8.424, 12.517], [8.013, 7.897, 14.748], [2.874, 1.459, 13.393], [3.465, 8.355, 16.009], [7.507, 1.749, 19.79], [6.935, 0.072, 11.899], [4.38, 10.197, 14.447], [8.986, 0.531, 11.727], [0.985, 8.873, 16.348], [9.012, 8.796, 16.318], [4.598, 4.646, 15.306], [6.631, 4.077, 12.481], [10.232, 3.453, 18.05], [2.551, 3.608, 17.982], [7.999, 6.999, 18.21], [8.927, 5.101, 14.885]]}, "structure_after_r2SCAN": {"cell_angstrom": [10.5, 10.5, 29.0], "elements": "O O O O Si O Si O O O O O Si O O Si Si Si O Si Si O O O Si O Si O O Si O O O Si O O O O O Si Si O O Si O O O O O Si Si O O O O O O Si Si O Si O O O Si Si O O Si O O Si O O Hf Hf O O O O O O O O O Hf Hf O Hf O Hf Hf Hf Hf O O Hf O Hf O O O O O O O O Hf Hf O Hf Hf Hf O O O Hf O O O O O O Hf O Hf O O O O O O Hf Hf O O O Hf O O O O Hf Hf O O B B O O O Ce O O O Ce O O Ce O B Ce O O O B", "tags": "1011000011011110101110010000111011011111000100010111010000001110010100101121121211222112121112222122121112122222112222212112111112122121111222121111111111111111111111", "positions_angstrom": [[2.522, 7.671, 10.319], [8.443, 6.073, 7.84], [4.207, 7.714, 13.087], [8.705, 5.466, 15.892], [9.724, 2.888, 8.322], [2.887, 0.908, 8.026], [4.263, 3.494, 6.994], [10.034, 6.24, 5.83], [0.593, 9.408, 10.144], [2.918, 10.23, 10.691], [4.219, 4.968, 6.327], [10.249, 6.726, 9.974], [3.625, 0.105, 9.233], [7.716, 10.272, 17.801], [1.723, 10.239, 15.0], [7.697, 0.242, 5.851], [2.204, 2.246, 12.079], [8.454, 5.959, 6.207], [5.855, 3.468, 10.42], [4.519, 2.713, 9.98], [3.098, 0.542, 14.595], [3.634, 6.554, 8.189], [2.22, 6.694, 6.024], [0.972, 1.589, 11.224], [1.938, 1.7, 6.94], [7.77, 4.581, 5.617], [6.352, 8.117, 6.111], [4.83, 7.526, 5.967], [8.312, 5.642, 10.672], [5.394, 7.256, 12.037], [9.482, 3.075, 12.008], [3.028, 2.708, 6.238], [8.906, 8.746, 8.908], [9.204, 5.716, 9.207], [8.655, 2.882, 7.134], [9.33, 1.962, 9.589], [8.775, 1.317, 15.794], [9.551, 7.838, 12.257], [4.799, 1.108, 9.744], [9.852, 1.713, 11.111], [7.491, 9.409, 8.494], [9.236, 10.458, 5.408], [0.541, 7.594, 7.925], [1.892, 9.0, 10.982], [6.641, 9.567, 5.379], [3.904, 3.24, 8.586], [10.012, 4.357, 8.956], [6.793, 9.848, 9.866], [6.643, 8.289, 7.694], [3.85, 7.656, 9.375], [9.584, 6.434, 11.438], [9.936, 4.065, 14.409], [7.672, 0.173, 7.485], [1.352, 8.705, 12.478], [0.144, 10.117, 7.692], [0.609, 8.67, 5.524], [5.844, 3.1, 6.823], [0.024, 8.908, 8.773], [0.727, 7.261, 6.325], [7.322, 1.73, 5.299], [10.516, 4.0, 12.9], [3.349, 2.828, 11.108], [5.041, 7.433, 10.449], [1.306, 0.767, 5.768], [0.179, 10.134, 6.062], [4.464, 8.444, 14.537], [0.671, 2.4, 7.74], [0.076, 5.47, 12.241], [3.73, 6.478, 6.591], [7.495, 7.1, 5.565], [4.018, 9.13, 8.664], [7.357, 3.101, 6.206], [7.488, 4.944, 19.483], [2.227, 1.423, 19.147], [7.338, 6.775, 22.967], [1.126, 3.247, 19.168], [8.193, 5.496, 13.621], [8.485, 1.526, 23.395], [5.041, 3.288, 17.747], [8.812, 3.277, 21.582], [10.183, 1.509, 19.686], [10.342, 8.523, 19.752], [3.235, 5.022, 23.392], [0.838, 3.273, 21.389], [0.798, 8.525, 23.348], [0.978, -0.14, 19.302], [8.869, 1.539, 17.957], [8.487, 8.524, 23.395], [6.352, 3.241, 19.272], [6.086, 3.278, 21.382], [4.033, 8.375, 17.773], [3.794, 1.711, 17.801], [1.049, 6.656, 19.279], [7.338, 3.275, 22.968], [3.241, 8.529, 23.391], [6.045, 8.527, 23.336], [4.677, 8.528, 21.862], [7.413, 8.57, 19.619], [9.929, 8.526, 21.873], [3.24, 1.526, 23.391], [5.533, 3.849, 14.36], [3.557, 3.275, 21.574], [10.3, -0.232, 17.69], [6.622, 1.844, 12.557], [2.226, 9.293, 18.162], [3.561, 6.776, 21.582], [0.138, 7.752, 14.293], [4.677, 1.527, 21.861], [7.34, -0.226, 22.968], [0.796, 1.527, 23.35], [9.928, 1.526, 21.874], [2.09, 3.274, 22.972], [6.264, -0.186, 19.257], [5.923, 8.026, 15.126], [8.81, 6.779, 21.577], [6.04, 5.026, 23.339], [2.09, 6.775, 22.972], [6.087, 6.774, 21.38], [0.839, 6.778, 21.388], [2.199, 4.964, 19.556], [3.56, -0.222, 21.575], [2.66, 6.829, 18.041], [3.935, 5.032, 15.905], [2.095, -0.225, 22.973], [5.193, 6.691, 17.747], [6.434, 6.732, 19.315], [3.492, 1.449, 15.852], [4.857, -0.213, 17.734], [4.94, 1.542, 19.693], [0.793, 5.03, 23.34], [4.946, 5.011, 19.732], [8.483, 5.028, 23.391], [4.674, 5.025, 21.864], [3.725, 5.03, 18.058], [6.044, 1.528, 23.335], [4.862, 8.498, 19.689], [10.18, 5.139, 19.562], [8.842, 4.886, 17.898], [0.052, 7.166, 17.597], [8.813, -0.225, 21.582], [0.839, -0.226, 21.392], [6.088, -0.225, 21.382], [8.867, 8.584, 18.16], [9.924, 5.029, 21.867], [5.646, 5.696, 12.279], [1.512, 3.456, 12.908], [8.319, 0.445, 15.019], [0.237, 8.121, 13.012], [7.712, 3.23, 17.649], [7.874, 10.123, 14.159], [6.691, 8.169, 12.439], [7.956, 7.67, 14.59], [2.844, 1.294, 13.188], [3.394, 8.175, 15.748], [7.484, 1.533, 19.5], [6.977, -0.066, 11.874], [4.35, 10.039, 14.222], [9.044, 0.464, 11.677], [1.001, 8.656, 16.152], [8.996, 8.61, 16.074], [4.728, 4.426, 15.134], [6.741, 3.943, 12.332], [10.21, 3.256, 17.757], [2.528, 3.384, 17.7], [7.961, 6.8, 17.937], [8.938, 4.967, 14.668]]}, "run_times": ["melt and quench of 2 cells with the learned potential PET-MAD, 64 runs (166 atoms): 3,548 to 6,232 s each on 4 vCPUs (AMD EPYC, Intel Xeon).", "r²SCAN relaxation, 127 runs (166 atoms): 503 to 9,206 s each on 16 vCPUs (AMD EPYC, Intel Xeon).", "HSE06 single point, 4 runs (166 atoms): 653 to 1,732 s each on 16 vCPUs (AMD EPYC, Intel Xeon)."]}